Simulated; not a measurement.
{"formula": "KLi2AsSe4", "space_group": "I-42m", "property": "point defect", "of": {"defect": "Mg on Li's site"}, "method": {"name": "r²SCAN+rVV10 supercell at one k-point, searched from several starting structures in PBEsol, corrected for its size, and set against HSE06's band edges", "program": "VASP 6.6.1, with our DFT code for the band edges and the permittivity, and pydefect 0.10.1 for the correction"}, "notes": ["Charges from +1 to −1 were calculated, in a supercell of 48 atoms whose images lie 10.9 Å apart. There, at one mean-value k-point, away from Γ, VASP relaxed ten defect structures with PBEsol, and then, with r²SCAN+rVV10, the best at each charge that the defect held. A relaxation stops, often at its first step in the second functional, once it is predicted to gain under 4 meV more in the first or 8 meV in the second, and that gain is counted. One that runs out of steps may have up to 50 meV left. The size correction (after Kumagai and Oba) uses a static permittivity of 7.4 to 8.5 by axis.", "Only the nearest neighbours are listed, so longer bonds may be left out.", "The remaining notes are on the crystal's structure and ground state.", "The gap in r²SCAN+rVV10 is typically 20 to 30% too narrow, by our tests."], "caution": "Some of these results are doubtful; see the notes after them.", "structure": {"cell": {"a": 6.912, "c": 8.443}, "sites": [["K", "2a", 0, 0, 0], ["Li", "4d", 0, 0.5, 0.25], ["As", "2b", 0, 0, 0.5], ["Se", "8i", 0.1954, 0.1954, 0.343]], "relaxed_in": "r²SCAN+rVV10", "starting_structure": "a calculated one from the Alexandria database"}, "values": {"host_band_gap_eV": 1.79, "stable_charges": [1, 0], "further_charges_may_be_stable": true, "transition_levels": [{"charges": "+1/0", "above_valence_band_eV": null, "below_conduction_band_eV": null}], "formation_energy_with_fermi_level_at_valence_band_top_eV": {"+1": -0.44, "0": null}, "formation_energy_with_fermi_level_in_mid_gap_eV": 0.45, "growth_for_these_energies": {"favours_the_defect": "most", "chemical_potentials_from_elements_at_0_K_eV": {"Mg": -2.85, "Li": -2.08}, "in_equilibrium_with": ["solid K₃AsSe₄ from the Materials Project", "solid K₂LiAs₃Se₆ (structure by analogy)", "solid MgSe from the Materials Project"]}}, "ground_state": {"method": "r²SCAN+rVV10", "program": "our DFT code", "energy_above_hull_meV_per_atom": 0, "magnetic_order": "none"}, "notes_on_the_results": {"notes": ["Aligned by the mean electrostatic potential, HSE06's valence-band top lies 0.33 eV below r²SCAN+rVV10's, and its conduction-band bottom 0.31 eV above r²SCAN+rVV10's, whose gap is 1.16 eV with the supercell's settings. Unless it is said below, a deep level stays put while those edges move, so its depth changes by that edge's shift.", "The level (+1/0) isn't settled: at a charge of 0, the search for a trapped electron found only one that has at most a quarter of its orbital on any one atom, and whose depth this method can't give. It isn't known whether the defect can turn negative.", "At a charge of +1, it has 4 Se at 2.63 Å, where Li had 4 Se at 2.62 Å.", "At a charge of −1 the extra electrons spread widely from each of the search's usual starting structures that settled in PBEsol, whose conduction band lies too low. So four distorted starting structures were relaxed again at a k-point where that band lies 0.47 eV higher. None gave a settled structure with those electrons localised in the gap. A DX centre isn't ruled out.", "These further numbers aren't settled. At a charge of 0 the search for a trapped electron found one that is bound by 0.28 eV, but only 18% of it lies on its leading atom. The distortion that traps the electron costs 0.53 eV, so that its light would peak at 0.98 eV.", "These numbers aren't settled, and are only for information. With the Fermi level at the valence-band top, the formation energy came out at 1.23 eV or less at a charge of 0. A bound isn't a run's energy, but that of the next charge with a weakly bound carrier added.", "With the Fermi level less than 0.44 eV above the valence-band top its energy is below zero, so it would form until it had pushed the Fermi level back."], "on_the_method": {"known_error": "Twenty donors' levels were 0.15 eV from measured ones on average, but the seven deeper than 0.1 eV were 0.4 off and the worst 1.4; formation energies were 0.5 eV off for Schottky and Frenkel pairs, nearly all in halides, and a like calculation of neutral oxygen vacancies was 0.8 eV off."}}, "run_times": {"this_property": ["Our DFT code, r²SCAN single point, 2 runs (8 atoms): 10 s (75 k-points) and 16 s (192 k-points) on 4 vCPUs (Intel Xeon).", "Our DFT code, r²SCAN single point with band energies, 3 runs (8 atoms): from 10 s (75 k-points, bands at 10 k-points) to 20 s (75 k-points, bands at 59 k-points) on 4 vCPUs (Intel Xeon), summing to 47 s.", "Our DFT code, HSE06 single point with band energies (8 atoms, 5×5×5 k-mesh, bands at 1 k-point): 72 s on 16 vCPUs (Intel Xeon).", "Our DFT code, r²SCAN DFPT Γ-point phonons, permittivity and Born charges with their ground state (8 atoms, 5×5×5 k-mesh, further k-points of its own for the field's response): 17 s on 16 vCPUs (AMD EPYC).", "pydefect, finite-size charge corrections, 12 runs: 2 to 3 s each on 4 vCPUs, summing to 25 s.", "Its runs, timed or not, include those on the perfect crystal, and any on an element, but not those behind its hull of competing phases."]}}